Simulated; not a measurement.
{"material": "amorphous SiO₂/largely crystalline HfO₂ with an oxide layer of 50% Ga and 50% Sc", "family": "dipole layers between amorphous silica and largely crystalline hafnia", "design": {"dopant": "Ga", "codopant": "Sc", "share": 50}, "added_cations_1e14_per_cm2": {"Ga": 3.63, "Sc": 3.63}, "method": "Learned potentials made this structure. NEP89 quenched the two films, and PET-MAD relaxed them, and then, with every mass set to 25 u, melted the middle of the stack at 5000 K, held it at 3200 K for 4.5 ps, cooled it to 1400 K in 9 ps and then to 100 K, and relaxed it. r²SCAN at 500 eV (PAW, Γ point, dipole correction) then relaxed it for up to 12 steps, towards 0.12 eV/Å. Atoms tagged 0 stayed where the potentials put them, and those tagged 2 moved as one body. The undoped stacks' and crystalline oxides' values were calculated beforehand in the DFT code, with the same PAW files. A threshold shift is the vacuum step of a blank, which is the same stack with a layer of HfO₂, less this stack's.", "check_against_measurements": "This method missed its check: for six elements, differences between mean shifts were 0.32 V off, where 0.25 was allowed and predicting no change gives 0.44. That supports a large change's direction, and not its size. The other quantities are unchecked. No measured shift was compared for Ga. Measured with Sc alone, in other stacks: −0.05 V for a whole film of its oxide, with fixed charge taken out (Adachi et al., ECS Transactions 11(4), 157, 2007).", "limits": "There is no silicon channel, gate metal or fixed charge, and the layer was put at the interface by hand. The potentials have no explicit long-range electrostatics. PET-MAD's energies favour large dipoles more than r²SCAN's do, so it probably exaggerates differences between layers. The slab's free faces can set its gap. The melt's height is fixed by an assumed volume for each oxide, which the added thickness mostly repeats.", "note": "This is one small glass. Its step scatters from glass to glass by 0.6 to 1.2 V, depending on the layer, so only the mean of many is a prediction. A state's shares are as the DFT code divides it among the atoms, and another division would give other shares.", "zero_of_the_shifts": "The blank only adds HfO₂ to HfO₂, which should shift nothing, yet its vacuum step lies 0.26 ± 0.05 V from that of the stack with no layer, for an unknown cause. So the zero of these shifts is unsure by about that much, and those from the blank were mostly more negative than the measured ones. This layer's mean shift is negative from the blank and positive from the stack with no layer, so the calculation doesn't show which way it moves a threshold.", "threshold_shift_of_all_cells_V": {"mean": -0.052, "standard_error": 0.061, "cells": 126, "mean_from_the_stack_with_no_layer": 0.207}, "r2SCAN": {"vacuum_step_hafnia_less_silica_eV": -2.342, "slab_gap_eV": 3.705, "highest_filled_state_shares": {"Si": 0.02, "O": 0.95, "Hf": 0.01, "Ga": 0.01, "Sc": 0.01}, "lowest_empty_state_shares": {"Si": 0.0, "O": 0.39, "Hf": 0.6, "Ga": 0.0, "Sc": 0.0}, "threshold_shift_V": 0.816, "largest_force_left_eV_per_angstrom": 0.11, "dopants": {"Ga": {"effective_coordination_number": 3.95, "oxygen_bond_angstrom": 1.854, "share_of_its_oxygens_on_Si": 0.71, "share_of_its_oxygens_on_Hf": 0.35}, "Sc": {"effective_coordination_number": 4.84, "oxygen_bond_angstrom": 2.076, "share_of_its_oxygens_on_Si": 0.35, "share_of_its_oxygens_on_Hf": 0.59}}, "Si_O_Si_bridges": 40, "oxygens_on_one_Si": 16, "O_O_bonds": 0}, "structure_from_the_learned_potentials": {"cell_angstrom": [10.5, 10.5, 29.0], "elements": "Si Si O O Si O Si O Si Si O O O O O O Si O O Si O O Si O O O O O Si O O O O Si O O Si Si O O Si O Si Si O O Si Si O O O O O O Si O O O O O O O Si O O Si O Si Si O O Si O O O Hf Hf O Hf Hf O Hf Hf O O O O O O Hf O O O O O O O O O Hf Hf O O O Hf Hf O O O Hf O O O O Hf O Hf O O Hf Hf O Hf Hf Hf Hf O O O O O Hf O Hf O O O O O Hf O O O Hf O O Ga Sc O Sc Sc O Ga O Ga Ga O O O Sc O O O O", "tags": "10101111000111100010000110110000000110011110001110101001110001100001000111221222111212212211122122212112111212222121112212112121112222112121112211111111111111111111", "positions_angstrom": [[10.104, 3.756, 11.969], [3.743, 7.962, 6.319], [2.078, 10.343, 12.548], [6.683, 7.696, 8.214], [9.251, 5.869, 13.711], [1.094, 7.539, 9.725], [7.264, 8.319, 10.879], [2.744, 5.636, 9.392], [7.82, 4.75, 7.372], [2.595, 2.684, 7.649], [5.491, 1.182, 6.486], [3.561, 2.618, 12.546], [4.01, 5.211, 12.46], [6.687, 9.599, 10.018], [4.715, 0.478, 10.955], [7.615, 5.301, 8.891], [2.109, 6.927, 8.629], [10.08, 1.79, 8.485], [6.338, 6.977, 10.591], [6.416, 6.373, 9.099], [4.412, 10.348, 8.448], [3.906, 3.559, 7.968], [4.159, 0.345, 6.911], [9.896, 10.348, 12.956], [7.272, 8.57, 12.444], [9.396, 4.462, 7.209], [1.855, 5.833, 13.866], [7.216, 0.35, 13.897], [6.806, 7.455, 6.602], [1.114, 6.364, 7.497], [6.284, 1.548, 8.982], [2.072, 2.208, 9.085], [2.573, 7.153, 5.467], [4.028, 4.717, 9.089], [5.128, 5.672, 8.436], [10.457, 3.632, 10.379], [10.142, 8.294, 9.748], [6.64, 1.864, 7.417], [7.368, 5.939, 6.347], [1.224, 9.159, 15.429], [1.178, 4.414, 14.256], [9.639, 5.327, 12.236], [0.57, 10.496, 11.829], [9.496, 8.738, 6.674], [3.752, 9.564, 6.019], [1.523, 3.654, 6.975], [5.983, 10.194, 14.696], [0.556, 2.25, 9.71], [4.569, 3.941, 10.39], [0.493, 5.216, 5.279], [7.816, 5.287, 14.193], [6.892, 3.44, 7.14], [0.924, 3.553, 12.925], [9.544, 8.254, 8.236], [1.056, 6.641, 5.905], [8.81, 7.842, 10.54], [0.153, 9.608, 10.543], [0.622, 1.432, 11.102], [3.296, 7.754, 7.884], [2.926, 1.389, 6.758], [8.011, 1.134, 7.019], [8.355, 8.423, 18.712], [4.564, 3.757, 12.001], [10.473, 7.84, 5.722], [5.292, 7.533, 5.987], [9.605, 1.288, 6.991], [10.063, 10.273, 6.609], [5.534, 0.217, 9.626], [0.107, 3.94, 6.271], [7.954, 8.522, 6.132], [10.096, 2.412, 5.883], [3.408, 6.185, 13.544], [4.989, 3.184, 16.505], [5.423, 1.007, 18.635], [1.876, 4.048, 21.904], [8.595, 0.547, 23.286], [3.706, 4.593, 16.555], [4.594, 7.553, 21.71], [3.349, 0.549, 23.295], [6.01, 2.298, 22.185], [0.295, 2.431, 20.028], [5.253, 7.302, 16.076], [1.184, 2.301, 16.896], [9.846, 4.051, 21.699], [8.259, 0.657, 18.946], [9.845, 0.55, 21.703], [4.645, 2.302, 23.662], [5.727, 9.374, 20.058], [4.594, 0.553, 21.707], [0.762, 5.799, 22.185], [0.687, 0.534, 17.871], [6.079, 6.206, 19.917], [4.066, 6.278, 17.614], [9.843, 7.55, 21.7], [1.875, 7.551, 21.905], [8.911, 6.036, 19.761], [9.893, 2.302, 23.66], [7.453, 9.3, 23.709], [7.452, 5.795, 23.714], [6.848, 9.871, 18.42], [6.009, 9.299, 22.187], [3.154, 2.192, 20.017], [7.993, 2.848, 15.217], [2.202, 2.299, 23.721], [9.65, 4.195, 19.428], [10.091, 0.572, 19.545], [3.379, 5.879, 20.099], [2.203, 9.3, 23.72], [0.439, 9.36, 20.128], [3.347, 7.549, 23.297], [7.124, 0.549, 21.894], [4.595, 4.056, 21.71], [1.874, 0.549, 21.907], [3.001, 0.96, 17.045], [0.762, 2.299, 22.189], [2.448, 3.809, 17.925], [7.442, 6.48, 18.414], [7.904, 4.319, 18.29], [9.894, 9.295, 23.66], [8.598, 7.546, 23.286], [8.44, 4.554, 16.348], [7.451, 2.297, 23.708], [3.945, 0.433, 19.768], [4.485, 7.347, 19.448], [0.761, 9.298, 22.188], [2.094, 9.44, 17.257], [7.125, 4.049, 21.895], [0.7, 8.079, 17.758], [8.95, 2.801, 12.639], [6.177, 8.586, 14.887], [7.121, 7.547, 21.902], [3.347, 4.049, 23.296], [9.893, 5.796, 23.657], [8.598, 4.046, 23.284], [0.818, 5.322, 19.921], [3.237, 9.165, 19.036], [4.644, 5.8, 23.671], [5.991, 0.201, 16.301], [2.201, 5.8, 23.716], [2.587, 4.162, 19.873], [10.182, 3.589, 17.507], [6.622, 5.801, 16.589], [4.646, 9.302, 23.666], [6.007, 5.797, 22.193], [2.098, 3.769, 15.428], [6.034, 3.46, 12.55], [3.747, 0.853, 12.38], [2.833, 9.216, 14.257], [3.511, 7.733, 13.254], [10.008, 8.119, 16.025], [9.108, 1.168, 14.513], [4.206, 5.849, 14.967], [7.466, 3.518, 13.549], [8.932, 9.665, 15.404], [8.491, 9.118, 13.628], [4.781, 1.461, 16.906], [9.484, 7.428, 14.024], [0.269, 1.792, 15.312], [9.099, 6.424, 16.897], [10.145, 7.607, 19.432], [10.195, 4.947, 14.809], [5.947, 8.03, 17.871], [4.488, 0.061, 14.012], [3.655, 8.669, 16.141]]}, "structure_after_r2SCAN": {"cell_angstrom": [10.5, 10.5, 29.0], "elements": "Si Si O O Si O Si O Si Si O O O O O O Si O O Si O O Si O O O O O Si O O O O Si O O Si Si O O Si O Si Si O O Si Si O O O O O O Si O O O O O O O Si O O Si O Si Si O O Si O O O Hf Hf O Hf Hf O Hf Hf O O O O O O Hf O O O O O O O O O Hf Hf O O O Hf Hf O O O Hf O O O O Hf O Hf O O Hf Hf O Hf Hf Hf Hf O O O O O Hf O Hf O O O O O Hf O O O Hf O O Ga Sc O Sc Sc O Ga O Ga Ga O O O Sc O O O O", "tags": "10101111000111100010000110110000000110011110001110101001110001100001000111221222111212212211122122212112111212222121112212112121112222112121112211111111111111111111", "positions_angstrom": [[10.022, 4.013, 11.791], [3.743, 7.962, 6.319], [1.979, 10.537, 12.433], [6.683, 7.696, 8.214], [9.152, 6.161, 13.516], [1.095, 7.577, 9.719], [7.236, 8.369, 10.854], [2.734, 5.626, 9.388], [7.82, 4.75, 7.372], [2.595, 2.684, 7.649], [5.491, 1.182, 6.486], [3.359, 2.819, 12.434], [3.911, 5.42, 12.312], [6.635, 9.618, 9.989], [4.692, 0.565, 10.947], [7.615, 5.301, 8.891], [2.109, 6.927, 8.629], [10.08, 1.79, 8.485], [6.374, 6.982, 10.591], [6.416, 6.373, 9.099], [4.412, 10.348, 8.448], [3.906, 3.559, 7.968], [4.159, 0.345, 6.911], [9.775, 10.551, 12.834], [7.161, 8.667, 12.411], [9.396, 4.462, 7.209], [1.762, 6.16, 13.65], [7.106, 0.638, 13.725], [6.806, 7.455, 6.602], [1.114, 6.364, 7.497], [6.284, 1.548, 8.982], [2.072, 2.208, 9.085], [2.573, 7.153, 5.467], [4.028, 4.717, 9.089], [5.128, 5.672, 8.436], [10.449, 3.807, 10.224], [10.152, 8.358, 9.738], [6.64, 1.864, 7.417], [7.368, 5.939, 6.347], [1.082, 9.462, 15.235], [1.074, 4.753, 14.066], [9.546, 5.587, 12.05], [0.47, 10.655, 11.734], [9.496, 8.738, 6.674], [3.752, 9.564, 6.019], [1.523, 3.654, 6.975], [5.864, 10.528, 14.546], [0.534, 2.368, 9.66], [4.62, 3.98, 10.382], [0.493, 5.216, 5.279], [7.72, 5.57, 14.006], [6.892, 3.44, 7.14], [0.824, 3.851, 12.769], [9.544, 8.254, 8.236], [1.056, 6.641, 5.905], [8.817, 7.982, 10.571], [0.173, 9.724, 10.45], [0.487, 1.614, 11.076], [3.296, 7.754, 7.884], [2.926, 1.389, 6.758], [8.011, 1.134, 7.019], [8.118, 8.776, 18.498], [4.446, 3.921, 11.985], [10.473, 7.84, 5.722], [5.292, 7.533, 5.987], [9.605, 1.288, 6.991], [10.063, 10.273, 6.609], [5.507, 0.248, 9.623], [0.107, 3.94, 6.271], [7.954, 8.522, 6.132], [10.096, 2.412, 5.883], [3.336, 6.459, 13.355], [4.864, 3.557, 16.359], [5.259, 1.414, 18.465], [1.564, 4.463, 21.686], [8.284, 0.962, 23.068], [3.554, 4.941, 16.399], [4.282, 7.967, 21.492], [3.037, 0.964, 23.077], [5.698, 2.713, 21.967], [0.047, 2.83, 19.834], [5.078, 7.646, 15.888], [1.019, 2.69, 16.724], [9.534, 4.466, 21.481], [8.058, 1.023, 18.675], [9.533, 0.965, 21.485], [4.333, 2.717, 23.444], [5.474, 9.773, 19.844], [4.283, 0.968, 21.489], [0.45, 6.214, 21.967], [0.519, 0.925, 17.694], [5.813, 6.582, 19.732], [3.878, 6.637, 17.428], [9.532, 7.965, 21.482], [1.563, 7.966, 21.687], [8.662, 6.416, 19.588], [9.581, 2.716, 23.442], [7.141, 9.715, 23.491], [7.14, 6.21, 23.496], [6.632, 10.236, 18.193], [5.698, 9.714, 21.969], [2.938, 2.598, 19.817], [7.949, 3.137, 15.08], [1.89, 2.714, 23.503], [9.418, 4.588, 19.231], [9.864, 0.966, 19.322], [3.115, 6.298, 19.892], [1.891, 9.714, 23.502], [0.155, 9.752, 19.919], [3.035, 7.964, 23.079], [6.812, 0.964, 21.676], [4.283, 4.471, 21.492], [1.563, 0.964, 21.689], [2.865, 1.328, 16.941], [0.45, 2.714, 21.971], [2.254, 4.205, 17.749], [7.196, 6.831, 18.244], [7.68, 4.68, 18.113], [9.582, 9.71, 23.442], [8.287, 7.96, 23.068], [8.272, 4.89, 16.183], [7.14, 2.711, 23.49], [3.72, 0.844, 19.508], [4.234, 7.752, 19.231], [0.449, 9.713, 21.97], [1.897, 9.82, 17.054], [6.813, 4.464, 21.677], [0.509, 8.467, 17.579], [8.843, 3.083, 12.449], [6.058, 8.932, 14.77], [6.81, 7.962, 21.684], [3.035, 4.464, 23.078], [9.582, 6.211, 23.439], [8.286, 4.461, 23.066], [0.564, 5.725, 19.71], [3.002, 9.544, 18.842], [4.332, 6.215, 23.453], [5.869, 0.562, 16.148], [1.89, 6.214, 23.498], [2.354, 4.57, 19.695], [9.982, 3.933, 17.315], [6.456, 6.174, 16.398], [4.334, 9.716, 23.448], [5.696, 6.212, 21.975], [1.973, 4.114, 15.257], [5.821, 3.586, 12.715], [3.624, 1.07, 12.245], [2.728, 9.462, 14.1], [3.508, 8.007, 13.092], [9.872, 8.396, 15.848], [9.015, 1.438, 14.38], [4.08, 6.143, 14.802], [7.408, 3.785, 13.41], [8.795, 9.959, 15.286], [8.356, 9.395, 13.508], [4.645, 1.834, 16.721], [9.392, 7.71, 13.858], [0.18, 2.1, 15.132], [8.96, 6.733, 16.762], [9.894, 7.981, 19.215], [10.103, 5.278, 14.63], [5.724, 8.39, 17.69], [4.356, 0.363, 13.91], [3.494, 9.018, 15.992]]}, "run_times": ["melt and quench of 2 cells with the learned potential PET-MAD, 64 runs (164 atoms): 2,582 to 6,351 s each on 4 vCPUs (AMD EPYC, Intel Xeon).", "r²SCAN relaxation, 127 runs (164 atoms): 113 to 1,102 s each on 16 vCPUs (AMD EPYC, Intel Xeon).", "HSE06 single point, 4 runs (164 atoms): 692 to 893 s each on 16 vCPUs (AMD EPYC, Intel Xeon)."]}